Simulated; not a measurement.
{"what": "The passage of one Pb atom through monolayer 1H-MoS₂ with a 21.8° tilt boundary of pentagons and heptagons, with Mo–Mo bonds.", "series": ["Metals through monolayer 1H-MoS₂ with a 21.8° tilt boundary of pentagons and heptagons, with Mo–Mo bonds (the metal changes)", "Pb through openings in monolayer 1H-MoS₂ (the opening changes)"], "method": "Plane-wave PAW DFT in our DFT code, with a smooth cutoff about 450 eV, Gaussian smearing of 0.01 eV, a dipole correction and a search for lower electronic states at each minimum and top. Structures, and every value that names no other method, are from r²SCAN+rVV10 on Γ alone, at its own lattice constant. The values of HSE06+rVV10, rev-vdW-DF2, RPBE are single points at those structures, and not their own minima or saddles. HSE06's rVV10 has our DFT code's own fitted damping. RPBE has no dispersion. Each value under energies includes the change that r²SCAN+rVV10 gave on a Γ-centred 3×3 k-mesh. The periodic cell is neutral, with one guest, and the sheet free-standing, with no substrate, metal film or field. Energies are static, with no zero-point or thermal terms, and with collinear spin and no spin–orbit coupling.", "search": "The learned potential PET-MAD-S 1.6 proposed the structures: it dropped the atom on up to ten spots of each face (or of one, where they're alike) and put it at 16 random places in the sheet, all within 2.6 Å of the defect's middle, and relaxed 10 ways through, of which 3 had their minima relaxed in DFT. The minima and tops given here were then relaxed in r²SCAN+rVV10, with every atom free and the cell fixed, the tops by a climbing elastic band. The atom was also dropped into the widest channel in r²SCAN+rVV10 itself. The path is the lowest over all those hops, which may be joined through copies by symmetry. Hops that looked far lower than the highest weren't climbed. No path was tried on which the atom stays behind in place of one of the sheet's, so a lower route may exist.", "lab_check": "The barriers are unchecked, as we found no measured one for a metal's passage through a known opening. Against related measurements, mostly on supported sheets or bulk crystals, r²SCAN+rVV10 missed two of our marks. Taking a top under the free atom's energy plus 0.3 eV as passable, it gave 4 of 5 reported outcomes (3 of them inferred with DFT's help), but not the only one that was blocked, Au at bilayer silica. For K on graphene it gave a binding 46% (0.46 eV) stronger, and a height just over 7% lower, than those on graphite, against marks of 25% and 7%. It met our marks on 6 bond lengths in graphene's holes (1.2% off on average; 4 are EXAFS fits of N-doped carbon powders) and on adatoms' sites and magnetism (5 of 6 right, but not Co's site).", "known_errors": "The search can miss a lower path or minimum. A second one, with other random starts and twice the effort, moved 5 of 58 random cases' barriers by over 0.1 eV: one down by 0.4 eV (53%), and four up by 8 to 14%. Another learned potential led DFT to a barrier over 0.1 eV lower in 2 of 27 (by 4 to 5%), and to such a deeper minimum in 1 of 28 (by 7% of its binding). Cells about twice as large moved 10 barriers by 0.05 eV on average (1.5% of their mean, but 45% of the smallest), and their binding energies by up to 7%, though the cases that depend most on the k-mesh weren't among them. In 4 cases VASP, on the same structures, differed by up to 0.02 eV in the barrier (at most 8%) and up to 0.13 eV in the binding energy (29% of that one).", "definitions": "A minimum counts if the guest has pulled none of the sheet's atoms from its place and lies within 3.4 Å of the defect's axis, or else only where no other was found. A landing is the lowest such one that an atom dropped from that side relaxed into, which can lie within the sheet, or at which the proposed paths stopped at over 2.1 Å from the middle on that side, if the way from there has the same top. A barrier is the path's top over that landing, so it leaves out the energy to get away again afterwards. The binding energy is the free atom's and the empty sheet's, less that of the deepest minimum that counts, which needn't lie on the path. A height is over the sheet's middle plane, as that lies about the atom. The solid metal is fcc Pb.", "empty_sheet": {"cell": "Mo40S80", "unstrained_lattice_constant_A": 3.172, "faces_are_alike": true, "widest_straight_channel_radius_to_the_nuclei_A": 2.07, "cell_moment_muB": {"r²SCAN+rVV10": 0.0, "HSE06+rVV10": 0.0, "rev-vdW-DF2": 0.0, "RPBE": 0.0}, "highest_filled_and_lowest_empty_level_from_the_upper_vacuum_eV": {"r²SCAN+rVV10": [-5.43, -5.31], "HSE06+rVV10": [-5.77, -5.17]}, "about": "The cell holds two opposed boundaries, 10.5 Å apart, and its sides were relaxed before the guest came. The second has the other element's like bonds, and the levels can be its."}, "free_atom_moment_muB": {"r²SCAN+rVV10": 2.0, "HSE06+rVV10": 2.0, "rev-vdW-DF2": 2.0, "RPBE": 2.0}, "energies": {"barrier_from_above_eV": {"r²SCAN+rVV10": 4.51, "HSE06+rVV10": 4.13, "rev-vdW-DF2": 4.44, "RPBE": 4.81}, "binding_energy_eV": {"r²SCAN+rVV10": 3.49, "HSE06+rVV10": 3.95, "rev-vdW-DF2": 3.35, "RPBE": 2.52}, "top_over_the_free_atom_eV": {"r²SCAN+rVV10": 1.02, "HSE06+rVV10": 0.18, "rev-vdW-DF2": 1.09, "RPBE": 2.29}, "deepest_minimum_over_the_solid_metal_eV": {"r²SCAN+rVV10": -0.39}, "top_over_the_solid_metal_eV": {"r²SCAN+rVV10": 4.12}, "deepest_minimum_over_an_adatom_on_the_perfect_sheet_eV": {"r²SCAN+rVV10": -2.38, "HSE06+rVV10": -2.84, "rev-vdW-DF2": -2.19, "RPBE": -1.93}, "top_over_an_adatom_on_the_perfect_sheet_eV": {"r²SCAN+rVV10": 2.13, "HSE06+rVV10": 1.29, "rev-vdW-DF2": 2.26, "RPBE": 2.89}}, "agreement": {"barrier_from_above": "The 4 functionals span 0.68 eV (15% of r²SCAN+rVV10's value), and agree on the sign.", "binding_energy": "The 4 functionals span 1.43 eV (41% of r²SCAN+rVV10's value), and agree on the sign.", "top_over_the_free_atom": "The 4 functionals span 2.11 eV (207% of r²SCAN+rVV10's value), and agree on the sign."}, "rates": {"about": "log₁₀ of the passages a second of an atom at the upper landing, by Arrhenius's law with an assumed, and not calculated, attempt frequency of 10¹³ per second. It leaves out getting away on the far side, and the atom's leaving by easier ways.", "at_100_C": {"r²SCAN+rVV10": -47.9, "HSE06+rVV10": -42.8, "rev-vdW-DF2": -47.0, "RPBE": -52.0, "spread_in_decades": 9.2}, "at_400_C": {"r²SCAN+rVV10": -20.8, "HSE06+rVV10": -17.9, "rev-vdW-DF2": -20.2, "RPBE": -23.0, "spread_in_decades": 5.1}}, "landing_from_above": {"height_A": 2.79, "nearest_neighbours_A": {"S": [2.84, 2.84, 3.01, 3.01], "Mo": [3.07, 3.07]}, "guest_hirshfeld_moment_muB": 0.01, "guest_bader_charge_e": 0.89, "largest_move_of_a_sheet_atom_A": 0.16, "cell_moment_muB": {"r²SCAN+rVV10": 0.0, "HSE06+rVV10": 0.0, "rev-vdW-DF2": 0.0, "RPBE": 0.0}, "highest_filled_and_lowest_empty_level_from_the_upper_vacuum_eV": {"r²SCAN+rVV10": [-5.23, -5.0], "HSE06+rVV10": [-5.56, -4.87]}}, "top_of_the_path": {"height_A": 0.0, "nearest_neighbours_A": {"Mo": [2.53, 2.53, 2.61, 2.61], "S": [2.6, 2.6]}, "guest_hirshfeld_moment_muB": 0.02, "guest_bader_charge_e": 0.49, "largest_move_of_a_sheet_atom_A": 0.43, "cell_moment_muB": {"r²SCAN+rVV10": 2.0, "HSE06+rVV10": 2.0, "rev-vdW-DF2": 1.85, "RPBE": 1.99}, "about_the_moments": "On the finer k-mesh r²SCAN+rVV10 gives the cell 0.0 μB, so these moments, and the splitting of any levels, come partly from the coarser one.", "highest_filled_and_lowest_empty_level_from_the_upper_vacuum_eV": {"r²SCAN+rVV10": [-5.52, -5.33], "HSE06+rVV10": [-5.92, -5.36]}, "energy_of_bending_the_sheet_alone_eV": 3.19}, "path": {"about": "From above to below, in r²SCAN+rVV10, without the finer mesh. Energies count from the landing from above, and the images' include the smearing's entropy.", "steps": [{"minimum_eV": 0.0, "height_A": 2.79, "nearest_neighbours_A": {"S": [2.84, 2.84, 3.01, 3.01], "Mo": [3.07, 3.07]}}, {"hop": "climbed", "top_eV": 4.49, "images_height_A": [2.79, 2.46, 1.59, 0.69, 0.0, -0.63, -1.64, -2.43, -2.79], "images_eV": [0.0, 0.6, 3.15, 4.34, 4.49, 4.37, 3.03, 0.6, 0.0], "images_cell_moment_muB": [0.0, 0.0, 0.0, 0.0, 0.0, 0.0, 2.0, 2.0, 0.0]}, {"minimum_eV": 0.0, "height_A": -2.79, "nearest_neighbours_A": {"S": [2.84, 2.84, 3.01, 3.01], "Mo": [3.07, 3.07]}}], "crosses_this_far_from_the_axis_A": 0.0, "higher_paths_tops_eV": [4.77, 5.82]}, "structures": {"about": "Cartesian positions in Å, from r²SCAN+rVV10, of the guest and of 24 of the sheet's atoms about its way.", "cell": [[16.932, 0.0, 0.0], [0.0, 20.971, 0.0], [0.0, 0.0, 17.0]], "empty": ["Mo 1.95 1.17 0.00", "S 0.56 2.29 1.57", "S 0.56 2.29 -1.57", "S -2.35 -3.32 1.53", "S -2.35 -3.32 -1.53", "S -4.81 -1.44 -1.61", "Mo -1.20 -1.83 0.00", "S -4.81 1.44 -1.61", "Mo -1.20 1.83 0.00", "S -2.35 3.32 1.53", "S -2.35 3.32 -1.53", "Mo -3.78 0.00 0.00", "S -1.87 0.00 1.51", "S -1.87 0.00 -1.51", "Mo 1.17 4.10 0.00", "S 3.65 1.44 1.61", "S 3.65 1.44 -1.61", "Mo 1.17 -4.10 0.00", "Mo 1.95 -1.17 0.00", "S 0.56 -2.29 1.58", "S 0.56 -2.29 -1.57", "S 3.65 -1.44 1.61", "S 3.65 -1.44 -1.61", "Mo 4.69 0.00 0.00"], "landing_from_above": ["Pb 1.31 0.00 2.86", "Mo 1.88 1.21 0.09", "S 0.49 2.42 1.63", "S 0.55 2.32 -1.53", "S -2.39 -3.38 1.55", "S -2.37 -3.35 -1.53", "S -4.80 -1.43 -1.58", "Mo -1.21 -1.90 0.03", "S -4.80 1.43 -1.58", "Mo -1.21 1.90 0.03", "S -2.39 3.38 1.55", "S -2.37 3.35 -1.53", "Mo -3.76 0.00 0.04", "S -1.79 0.00 1.53", "S -1.82 0.00 -1.44", "Mo 1.18 4.13 0.02", "S 3.65 1.48 1.68", "S 3.60 1.43 -1.53", "Mo 1.18 -4.13 0.02", "Mo 1.88 -1.21 0.09", "S 0.49 -2.42 1.63", "S 0.55 -2.32 -1.53", "S 3.65 -1.48 1.67", "S 3.60 -1.43 -1.53", "Mo 4.65 0.00 0.08"], "top_of_the_path": ["Pb -0.02 0.00 0.00", "Mo 2.17 1.28 0.00", "S 0.53 2.46 1.54", "S 0.53 2.46 -1.54", "S -2.47 -3.52 1.62", "S -2.48 -3.52 -1.62", "S -4.86 -1.47 -1.60", "Mo -1.47 -2.16 0.00", "S -4.86 1.47 -1.60", "Mo -1.47 2.16 0.00", "S -2.48 3.52 1.62", "S -2.48 3.52 -1.62", "Mo -3.86 0.00 0.00", "S -2.07 0.00 1.59", "S -2.07 0.00 -1.59", "Mo 1.17 4.18 0.00", "S 3.78 1.47 1.65", "S 3.78 1.47 -1.65", "Mo 1.17 -4.18 0.00", "Mo 2.17 -1.28 0.00", "S 0.53 -2.46 1.54", "S 0.53 -2.46 -1.54", "S 3.78 -1.47 1.65", "S 3.78 -1.47 -1.65", "Mo 4.77 0.00 0.00"]}, "run_times": ["relaxation with r²SCAN+rVV10 in our DFT code (3 atoms): 6 s on 8 vCPUs (AMD EPYC).", "starting structures, relaxed by the learned potential PET-MAD-S 1.6 (120 atoms): 82 s on 4 vCPUs (AMD EPYC).", "relaxation with r²SCAN+rVV10 in our DFT code (120 atoms): 46 s on 16 vCPUs (AMD EPYC).", "r²SCAN+rVV10 relaxations in our DFT code, with searches for lower electronic states, 6 runs (120 to 121 atoms): 256 to 2,591 s each on 16 vCPUs (AMD EPYC, Intel Xeon).", "a search for resting places and paths, by the learned potential PET-MAD-S 1.6 (121 atoms): 1,748 s on 8 vCPUs (AMD EPYC).", "r²SCAN+rVV10 climbing elastic band in our DFT code, with a search for lower electronic states at its top, 3 runs (121 atoms): 3,124 to 10,432 s each on 16 vCPUs (AMD EPYC, Intel Xeon).", "single points in our DFT code, with searches for lower electronic states, by r²SCAN+rVV10, rev-vdW-DF2, RPBE, 4 runs (1 to 121 atoms): 247 to 2,138 s each on 16 vCPUs (AMD EPYC, Intel Xeon).", "HSE06+rVV10 single point in our DFT code, started from r²SCAN+rVV10's, with searches for lower electronic states, 2 runs (121 atoms): 104 to 148 s each on one H100.", "single points in our DFT code, with searches for lower electronic states, by r²SCAN+rVV10 (120 atoms): 747 s on 16 vCPUs (Intel Xeon).", "HSE06+rVV10 single point in our DFT code, started from r²SCAN+rVV10's, with searches for lower electronic states, 2 runs (1 to 120 atoms): 20 to 126 s each on one H200.", "r²SCAN+rVV10 relaxation of the solid metal in our DFT code (1 atoms): 16 s on 8 vCPUs (AMD EPYC)."]}